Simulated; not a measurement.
{"formula": "Gd2Cu2In", "space_group": "P4/mbm", "property": "surface energy and work function", "of": {"face": "(1 1 0)", "terminations": ["half a plane of Gd, with 2 In at 0.81 Å beneath it as cut", "half a plane of Gd, with Cu at 0.58 Å beneath it as cut"]}, "method": {"name": "r²SCAN on a slab", "program": "dft", "known_error": "In our r²SCAN tests on four faces of Fe and Ni, work functions were 0.25 to 1.0 eV too low, and Fe's mean surface energy matched measurement; other magnets' are untested."}, "notes": ["The slab was started in the crystal's magnetic order, and no other was tried at the face.", "The surface stress is rough: in our test on one face of a metal, it went from 0.8 to 1.9 N/m with the mesh and the thickness.", "The moments are sizes, for each element's outermost atoms, however deep those lie. Each is within a sphere whose radius is about 0.4 of its atom's shortest bond, so a change in that bond at the face changes the value by that alone.", "The cut leaves half of one plane on each side, and a face that ends in a whole plane can have very different values.", "The slab's two sides differ, so its energy and stress are their means, and any pair of numbers is in the order of the terminations.", "The slab is bare and stoichiometric. A learned potential (PET-OMat, with Tb for Gd) chose its cut and starting positions, from which r²SCAN relaxed it, with its middle held. A reconstruction may have been missed, and no other thickness was tried.", "The remaining notes are on the crystal's structure and ground state.", "r²SCAN can choose the wrong magnetic order in a metal."], "values": {"mean_surface_energy_J_per_m2": 1.32, "work_function_eV": [3.76, 3.55], "mean_tensile_surface_stress_averaged_over_directions_N_per_m": 1.0, "outer_atoms_move_out_from_slab_middle_A": [{"Gd": -0.06}, {"Gd": -0.2}], "moment_within_spheres_of_topmost_atoms_μB": [{"Gd": 7.26}, {"Gd": 7.19}], "their_moment_within_spheres_in_the_crystal_μB": [{"Gd": 7.17}, {"Gd": 7.17}]}, "structure": {"cell": {"a": 7.494, "c": 3.845}, "sites": [["Gd", "4g", 0.1738, 0.6738, 0], ["Cu", "4h", 0.3809, 0.8809, 0.5], ["In", "2b", 0, 0, 0.5]], "relaxed_in": "r²SCAN", "starting_structure": "a calculated one from the Open Quantum Materials Database", "slab": {"atoms": 40, "thickness_A": 10.6, "surface_cell": {"a": 3.85, "b": 21.2, "gamma": 90.0}}}, "ground_state": {"method": "r²SCAN", "program": "dft", "energy_above_hull_meV_per_atom": 0, "magnetic_order": "ferromagnetic"}, "notes_on_the_results": {"notes": ["The cut breaks 14.7 Gd–In (3.37 Å), 12.3 Gd–Cu (2.92 to 2.95 Å), 9.8 Cu–In (2.99 Å) and 1.2 Gd–Gd (3.68 Å) bonds per nm², for the two new faces together.", "Another cut of this face gives 1.27 J/m², as the mean of its two sides.", "Another cut of this face gives 1.33 J/m²."]}, "run_times": {"this_property": ["The learned potential PET-OMat, first guess at the structure, which DFT may not use (10 atoms): 11 s on 4 vCPUs (AMD EPYC).", "The learned potential PET-OMat, screening and relaxations of candidate slabs, 3 runs (at most 96 atoms): from 42 s (1 face) to 3.3 min (11 faces) on 16 vCPUs (AMD EPYC), summing to 5.2 min.", "r²SCAN relaxation in a fixed cell, 5 runs (spin-polarised, cell with vacuum): from 73 s (20 atoms, 40 k-points, 4 steps) to 5.5 min (40 atoms, 20 k-points, 6 steps) on 16 vCPUs, summing to 15 min.", "r²SCAN single point, 9 runs (spin-polarised): from 41 s (10 atoms, 1,170 k-points) to 3.6 min (40 atoms, 48 k-points, cell with vacuum) on 16 vCPUs, summing to 18 min.", "Together these used 10 vCPU-hours.", "These runs were for 5 cuts of its faces together."]}}